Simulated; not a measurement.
{"material": "amorphous Ba₃₉Al₃₃Si₁₈B₁₀ oxynitride with 34% N", "nominal_atomic_percent": {"Al": 15.05, "B": 4.56, "Ba": 17.79, "N": 18.49, "O": 35.89, "Si": 8.21}, "how_its_cells_were_made": "The learned potential PET-MAD-S 1.6 cooled 6 melts of about 101 atoms (starting temperature 3900 to 4500 K) at 110 to 120 K/ps, with its pressure corrected to DFT's, to 45% of their starting temperature, and then to 300 K in a few ps. VASP, in r²SCAN+rVV10 without spin, then relaxed each glass's atoms and volume at 0 K. Springs kept the hot anions from pairing. So fast a quench leaves more disorder than a real glass has, and the composition may really crystallise or unmix.", "caution": "Some of these results are doubtful; see the notes after them.", "cell": "Number 1 of 6. One cell's values scatter about the glass's.", "atoms_in_the_cell": {"Al": 16, "B": 5, "Ba": 18, "N": 19, "O": 37, "Si": 8}, "structure": {"method": "A learned potential's quench, last relaxed in r²SCAN+rVV10 by our DFT code.", "cubic_cell_side_angstrom": 11.795, "positions_angstrom": {"Al": [[1.48, 11.02, 3.42], [6.38, 10.87, 2.54], [6.51, 8.36, 4.21], [6.83, 11.09, 5.5], [1.34, 5.14, 0.74], [11.26, 0.73, 0.78], [0.18, 11.51, 9.89], [3.31, 8.77, 4.23], [7.06, 2.05, 6.67], [3.64, 4.03, 2.57], [3.26, 8.15, 11.64], [11.14, 3.03, 11.47], [4.0, 7.74, 8.31], [9.26, 6.75, 5.11], [3.88, 7.02, 2.36], [1.22, 7.32, 2.07]], "B": [[10.36, 4.41, 5.04], [10.3, 5.96, 7.71], [1.85, 8.34, 6.51], [11.64, 8.75, 5.02], [3.94, 4.21, 7.98]], "Ba": [[4.2, 1.56, 4.87], [5.7, 11.33, 9.22], [9.23, 1.29, 9.14], [2.55, 1.1, 11.32], [0.68, 2.63, 3.41], [1.37, 5.57, 5.58], [5.28, 5.31, 5.31], [9.54, 9.41, 7.12], [7.39, 6.18, 8.8], [0.71, 3.1, 8.35], [1.2, 11.24, 6.75], [5.7, 1.74, 0.74], [0.75, 7.7, 9.59], [8.14, 2.82, 3.2], [9.59, 6.45, 1.68], [4.39, 5.26, 11.28], [9.38, 9.43, 10.82], [9.72, 10.69, 3.35]], "N": [[8.3, 2.05, 0.32], [0.74, 11.51, 1.72], [5.07, 4.39, 8.72], [2.65, 9.91, 0.31], [0.46, 8.3, 6.25], [10.09, 6.83, 10.82], [11.62, 1.31, 10.81], [3.08, 10.16, 3.11], [11.09, 3.56, 5.78], [11.12, 5.42, 8.61], [3.68, 7.47, 10.06], [7.7, 11.42, 10.82], [0.33, 4.59, 11.09], [2.89, 4.07, 7.22], [5.46, 7.08, 7.3], [9.74, 5.21, 4.21], [9.66, 3.88, 10.6], [9.4, 6.54, 6.93], [2.44, 6.75, 0.8]], "O": [[7.27, 9.01, 8.19], [6.81, 3.82, 10.62], [8.02, 4.61, 1.03], [1.73, 0.56, 4.5], [6.38, 3.05, 5.45], [4.64, 9.43, 7.93], [6.88, 2.35, 8.43], [7.11, 9.34, 2.91], [0.3, 9.88, 4.32], [0.21, 10.19, 11.13], [2.75, 9.11, 5.81], [4.63, 5.47, 2.29], [2.38, 7.41, 3.44], [11.09, 2.42, 1.34], [1.75, 0.08, 9.19], [10.2, 1.44, 4.36], [7.57, 0.14, 1.86], [2.81, 4.14, 4.09], [0.36, 8.76, 1.55], [2.51, 3.84, 1.16], [2.38, 7.53, 7.51], [7.63, 7.11, 4.59], [10.41, 8.16, 4.61], [6.01, 11.64, 4.06], [9.82, 11.53, 0.79], [4.81, 2.06, 10.15], [4.7, 2.66, 2.67], [5.02, 11.0, 1.38], [6.23, 9.36, 5.73], [4.43, 8.41, 1.31], [4.81, 7.82, 3.9], [10.76, 10.75, 8.9], [8.53, 10.88, 5.48], [0.32, 5.81, 2.09], [6.31, 0.43, 6.72], [11.18, 1.2, 7.0], [8.8, 2.13, 6.55]], "Si": [[3.78, 9.97, 1.61], [8.26, 3.62, 11.57], [5.96, 8.69, 7.26], [0.99, 10.08, 0.78], [10.29, 1.98, 5.89], [8.33, 0.37, 0.37], [5.86, 3.09, 9.43], [10.66, 5.32, 10.34]]}}, "density": {"method": "The volume that VASP's r²SCAN+rVV10 gave after the learned potential's quench.", "known_error": "It was 4% from the measured density (root mean square) in 45 oxide glasses and dense films.", "g_per_cm3": 4.09}, "thermal_conductivity": {"method": "Calculated by the harmonic theory of Allen and Feldman, in r²SCAN+rVV10 without spin, by our plane-wave PAW DFT code. That relaxed the cell's atoms again at its volume, to 0.003 eV/Å, and found its force constants by perturbation theory, at 500 eV and Γ. They were interpolated to 4×4×4 wavevectors, with the long-ranged forces of the Born charges. A mode's diffusivity sums its couplings to the others by the heat flux, and we gave that sum's delta function a Gaussian's standard deviation of 1.2 meV, which is four spacings of the lower half of the modes. The modes have Bose–Einstein statistics, and the structure is frozen at every temperature. Anharmonicity, the long free paths of sound waves, any electrons' heat and a film's interfaces are left out.", "known_error": "It usually reads low, and it failed its check on films. For about 55 bulk oxide glasses at room temperature, it gave a median 0.8 of the measured value, and 0.65 to 1.1 for eight in ten. About a quarter of those were measured as diffusivities, which we multiplied by our own heat capacities. For 19 oxide and nitride films the median was 0.8 too, but that range was 0.5 to 1.6, and it predicted the changes between one laboratory's films no better than assuming none. In–Zn and In–Ga–Zn oxides read 0.45 to 0.75, and no oxide of Hf or Zr could be checked. Other temperatures are nearly unchecked, and the cold values can be much lower still, as Si₃N₄'s was at 100 K.", "at_300_k_w_per_m_k": 0.513, "along_x_y_and_z_at_300_k_w_per_m_k": [0.514, 0.483, 0.542], "by_temperature_w_per_m_k": {"100 K": 0.289, "150 K": 0.379, "200 K": 0.44, "250 K": 0.483, "300 K": 0.513, "400 K": 0.552, "500 K": 0.574, "600 K": 0.588}}, "dielectric_response": {"method": "Perturbation theory in r²SCAN+rVV10 by our DFT code, on a shifted 2×2×2 mesh, with the ions' part from the harmonic modes at Γ. One soft mode can dominate that part in a cell.", "known_error": "These weren't themselves checked against measurements. In 356 oxide cells both constants were a median 2% above those of a method in VASP, whose static constant erred by about 25% against measured oxides. That one was 1.6 to 1.8 times too high for five of nine films with much La or Zr, and only 0.4 to 0.6 of the four highest measured constants, those of Nb₂O₅, SrTa₂O₆, LaLuO₃ and a bismuth borate.", "electronic_dielectric_constant": 3.35, "static_dielectric_constant": 12.1, "mean_born_charges_e": {"Al": 2.51, "B": 1.51, "Ba": 2.62, "N": -2.3, "O": -2.02, "Si": 2.92}}, "notes_on_the_results": {"caution": ["In this cell, as last relaxed in r²SCAN+rVV10 by our DFT code, boron has only two neighbours within 2 Å at 3 of 5 sites. The learned potential's fast quench often leaves such atoms, which a real glass needn't have. In r²SCAN+rVV10, cells with them typically have a harmonic mode at 1,800 to 2,100 cm⁻¹, which cells without them lack."]}, "run_times": ["r²SCAN+rVV10 relaxation, perturbation theory with a field and Allen–Feldman sums in our DFT code (103 atoms): 569 s on 16 vCPUs (AMD EPYC)."]}